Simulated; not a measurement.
{"formula": "Sc2PdCuAl4", "space_group": "Amm2", "property": "relaxed structure and formation energy", "method": {"name": "r²SCAN", "program": "dft", "known_error": "On alloys and other crystals with few anions or none in our tests, it missed measured formation enthalpies by 0.05 eV per atom and volumes by 1.5% on average. Its competing phases and elements may have used one too. Put on one zero, their energies agreed within 0.13 meV per atom in nine of ten, but about one magnetic run in fifty ended in another state."}, "notes": ["A learned potential took the relaxation's first steps, and DFT finished it. No distortion of lower symmetry was looked for, except any that an order of spins or orbitals brings, so the crystal may be unstable against one.", "The hull is built from a list of measured and predicted phases of these elements, in the same method. Most of those were relaxed by a learned potential and then loosely by DFT, which in a few left the potential's cell as it was.", "In our tests the cohesive energies of 22 transition metals missed by 0.4 eV per atom on average, and a compound carries its elements' errors in proportion.", "The states at the Fermi level are averaged over about 0.1 eV.", "A label such as Sc1 counts that element's sites, in the structure's order.", "Our list of phases has no other structure of this formula, so none was compared."], "structure": {"cell": {"a": 6.65, "b": 4.149, "c": 9.713}, "sites": [["Sc", "2a", 0, 0, 0], ["Sc", "2b", 0.5, 0, 0.1454], ["Pd", "2a", 0, 0, 0.2805], ["Cu", "2b", 0.5, 0, 0.8655], ["Al", "4c", 0.2034, 0, 0.7114], ["Al", "4c", 0.3035, 0, 0.4349]], "relaxed_in": "r²SCAN", "before_relaxation": {"source": "a calculated one from the Open Quantum Materials Database", "space_group": "Amm2", "cell": {"a": 6.644, "b": 4.189, "c": 9.791}, "sites": [["Sc", "2a", 0, 0, 0], ["Sc", "2b", 0.5, 0, 0.1483], ["Pd", "2a", 0, 0, 0.2807], ["Cu", "2b", 0.5, 0, 0.8689], ["Al", "4c", 0.2045, 0, 0.7106], ["Al", "4c", 0.3022, 0, 0.4385]]}}, "values": {"formation_energy_eV_per_atom": -0.655, "energy_above_hull_meV_per_atom": 0, "cohesive_energy_eV_per_atom": 4.46, "band_gap_eV": 0.0, "states_at_fermi_level_per_eV_per_atom": 0.3, "unenhanced_sommerfeld_coefficient_mJ_per_K2_per_mol_of_atoms": 0.7, "density_g_per_cm3": 4.56, "volume_Å3_per_atom": 16.75, "magnetic_order": "none", "dimensions_of_bonding": 3, "is_polar": true, "nearest_neighbours_Å": {"Cu–Al": 2.48, "Pd–Al": 2.51, "Sc–Cu": 2.72, "Sc–Pd": 2.72}, "neighbours": {"Sc1": "3 Pd (1 at 2.72 and 2 at 2.97 Å), 10 Al (4 at 2.96, 2 at 3.11 and 4 at 3.22 Å), 2 Cu at 3.57 Å and 2 Sc at 3.61 Å", "Sc2": "3 Cu (1 at 2.72 and 2 at 2.98 Å), 10 Al (4 at 2.93, 2 at 3.10 and 4 at 3.19 Å), 2 Pd at 3.57 Å and 2 Sc at 3.61 Å", "Pd": "6 Al (2 at 2.51 and 4 at 2.57 Å) and 3 Sc (1 at 2.72 and 2 at 2.97 Å)", "Cu": "6 Al (2 at 2.48 and 4 at 2.54 Å) and 3 Sc (1 at 2.72 and 2 at 2.98 Å)", "Al1": "1 Cu at 2.48 Å, 2 Pd at 2.57 Å, 4 Al (1 at 2.70, 1 at 2.77 and 2 at 3.08 Å) and 5 Sc (2 at 2.93, 1 at 3.11 and 2 at 3.22 Å)", "Al2": "1 Pd at 2.51 Å, 2 Cu at 2.54 Å, 4 Al (1 at 2.61, 1 at 2.77 and 2 at 3.08 Å) and 5 Sc (2 at 2.96, 1 at 3.10 and 2 at 3.19 Å)"}, "lowest_mixture_of_other_formulas": [{"formula": "ScCuAl2", "space_group": "Cmcm", "share_of_atoms": 0.5, "formation_energy_eV_per_atom": -0.478, "structure_is_from": "Alexandria"}, {"formula": "ScPdAl2", "space_group": "Cmcm", "share_of_atoms": 0.5, "formation_energy_eV_per_atom": -0.809, "structure_is_by_analogy": true}], "energy_above_that_mixture_meV_per_atom": -11}, "notes_on_the_results": {"notes": ["The formation energy is relative to hcp Sc (ferromagnetic in r²SCAN, unlike the real metal; the moments lower it by about 40 meV per atom), fcc Pd (ferromagnetic in r²SCAN, unlike the real metal; the moments lower it by about 10 meV per atom), fcc Cu and fcc Al.", "No lower state came from starting with parallel spins."]}, "run_times": {"relaxation_and_ground_state": ["The learned potential PET-MAD, first guess at the structure, which DFT may not use (8 atoms): 19 s on 4 vCPUs (AMD EPYC).", "r²SCAN single point, 5 runs (8 atoms): from 14 s (72 k-points, spin-polarised) to 30 s (750 k-points) on 4 vCPUs (AMD EPYC), summing to 1.8 min.", "r²SCAN relaxation, 2 runs (8 atoms): 13 s (288 k-points, 6 steps) and 20 s (750 k-points, 4 steps) on 16 vCPUs (AMD EPYC).", "r²SCAN single point with band energies (8 atoms, 320 k-points, bands at 286 k-points): 16 s on 16 vCPUs (AMD EPYC).", "Together these used 22 vCPU-minutes."]}}